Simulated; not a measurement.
{"formula": "La2OS2", "space_group": "Cmc2_1", "property": "phonon spectrum", "method": {"name": "harmonic phonons by finite displacements in r²SCAN", "program": "The DFT code for the forces and phonopy 4.13 for the interpolation, with our own scripts for the force constants and sums", "known_error": "In our tests of r²SCAN on insulators without moments, the highest optical frequency at Γ, without any longitudinal shift, was typically 1.3% from the measured one (91 crystals) and the entropy at 298 K 1.2% (62), with nine in ten within about 6 and 4%, but one soft polar mode was 30% too low."}, "notes": ["The force constants are from frozen waves at 6 distinct wavevectors, on a superlattice that is at least 8 Å across.", "The LO–TO splitting is from Born charges and ε∞ found by perturbation theory with r²SCAN.", "The optical frequencies at Γ are without the shift of the longitudinal modes.", "On a superlattice under 10 Å across the displacements may be off by 5% or more, since it has few of the long waves on which they rest.", "The sums over the modes are given whether or not the crystal survives to each temperature, and leave out anharmonicity and thermal expansion.", "An instability between the calculated wavevectors could be missed, as could a weak one to a uniform strain.", "The Debye temperature is that of a Debye spectrum with the same mean frequency, and can lie far from the usual one, which rests on the sound waves.", "The dispersion's lines are in the reciprocal axes of the conventional cell, and run from Γ up to the wave that doubles the primitive cell. A point with * is interpolated, which is least sure for the lowest branches, and can make a real mode imaginary. At ζ = 0 the longitudinal modes have their shift for that direction. On a superlattice under 10 Å across, a low mode with * can be off by half or more, as one was in our test of HfVGe.", "Wavevectors q are in the reciprocal axes of the conventional cell. After ≡ comes the shortest equivalent one.", "The remaining notes are on the crystal's structure and ground state.", "The gap in r²SCAN is typically 20 to 30% too narrow, by our tests."], "caution": "The crystal's structure or ground state is in some doubt; see the notes after the results.", "structure": {"cell": {"a": 4.094, "b": 15.524, "c": 7.29}, "sites": [["La", "4a", 0, 0.0554, 0], ["La", "4a", 0, 0.3373, 0.097], ["O", "4a", 0, 0.0949, 0.6653], ["S", "4a", 0, 0.298, 0.4837], ["S", "4a", 0, 0.4601, 0.8024]], "relaxed_in": "r²SCAN", "starting_structure": "a calculated one from the Alexandria database"}, "values": {"has_imaginary_modes": false, "highest_frequency_cm-1": 460, "optical_frequencies_at_gamma_cm-1": [76, 83, 85, 100, 104, 108, 125, 140, 160, 162, 164, 169, 174, 207, 210, 218, 221, 224, 235, 237, 249, 272, 326, 347, 348, 373, 391], "highest_longitudinal_frequency_at_gamma_cm-1": 450, "frequencies_at_zone_boundary_cm-1": {"q = (1, 0, 0) ≡ (0, 1, 0)": [45, 47, 65, 70, 86, 88, 97, 97, 110, 117, 128, 156, 159, 164, 180, 182, 207, 218, 220, 222, 235, 236, 250, 270, 296, 328, 346, 349, 400, 403], "q = (0, 0, 1/2)": [49, 49, 62, 62, 69, 69, 103, 103, 105, 105, 155, 155, 162, 162, 173, 173, 214, 214, 219, 219, 238, 238, 261, 261, 330, 330, 348, 348, 391, 391], "q = (1, 0, 1/2) ≡ (0, 1, 1/2)": [50, 50, 66, 66, 83, 83, 100, 100, 110, 110, 144, 144, 161, 161, 178, 178, 204, 204, 220, 220, 238, 238, 262, 262, 315, 315, 347, 347, 401, 401], "q = (1/2, 1/2, 1/2)": [68, 68, 85, 85, 97, 97, 104, 104, 155, 155, 171, 171, 174, 174, 192, 192, 209, 209, 218, 218, 231, 231, 250, 250, 261, 261, 339, 339, 447, 447], "q = (1/2, 1/2, 0)": [77, 79, 90, 91, 93, 98, 108, 109, 140, 161, 168, 168, 173, 176, 187, 192, 211, 215, 218, 224, 231, 238, 242, 243, 254, 283, 314, 350, 443, 458]}, "dispersion_cm-1": {"(ζ, 0, 0)": {"ζ = 0": [0, 0, 0, 76, 83, 85, 102, 104, 108, 125, 140, 162, 164, 169, 174, 180, 207, 210, 221, 224, 235, 237, 249, 272, 278, 326, 347, 373, 391, 450], "ζ = 1/2*": [77, 79, 89, 91, 92, 101, 104, 111, 141, 161, 164, 171, 173, 176, 186, 192, 214, 215, 217, 222, 227, 240, 241, 245, 254, 283, 314, 350, 443, 458], "ζ = 1": [45, 47, 65, 70, 86, 88, 97, 97, 110, 117, 128, 156, 159, 164, 180, 182, 207, 218, 220, 222, 235, 236, 250, 270, 296, 328, 346, 349, 400, 403]}, "(0, ζ, 0)": {"ζ = 0": [0, 0, 0, 76, 83, 90, 100, 104, 108, 125, 142, 160, 164, 164, 169, 188, 210, 218, 221, 224, 235, 237, 249, 268, 296, 329, 347, 348, 391, 410], "ζ = 1/2*": [27, 29, 48, 79, 79, 84, 98, 105, 109, 121, 136, 159, 159, 164, 174, 186, 208, 218, 222, 222, 234, 237, 249, 269, 296, 328, 346, 348, 394, 408], "ζ = 1": [45, 47, 65, 70, 86, 88, 97, 97, 110, 117, 128, 156, 159, 164, 180, 182, 207, 218, 220, 222, 235, 236, 250, 270, 296, 328, 346, 349, 400, 403]}, "(0, 0, ζ)": {"ζ = 0": [0, 0, 0, 76, 83, 85, 100, 108, 112, 135, 140, 160, 162, 164, 170, 174, 207, 217, 218, 221, 234, 237, 248, 272, 326, 343, 347, 348, 373, 402], "ζ = 1/4*": [28, 34, 47, 71, 75, 78, 96, 101, 107, 132, 146, 159, 161, 163, 171, 174, 209, 218, 218, 221, 234, 238, 252, 269, 325, 339, 347, 348, 379, 399], "ζ = 1/2": [49, 49, 62, 62, 69, 69, 103, 103, 105, 105, 155, 155, 162, 162, 173, 173, 214, 214, 219, 219, 238, 238, 261, 261, 330, 330, 348, 348, 391, 391]}}, "density_of_states": {"bin_width_cm-1": 25, "percent_of_modes": [0, 2, 7, 11, 9, 6, 13, 6, 13, 10, 6, 3, 2, 2, 4, 2, 2, 2, 1]}, "mean_frequency_cm-1": 197, "mean_frequency_by_element_cm-1": {"La": 121, "O": 316, "S": 213}, "debye_temperature_of_the_mean_frequency_K": 378, "widest_gap_cm-1": 0, "zero_point_energy_meV_per_atom": 36.6, "vibrational_free_energy_meV_per_atom": {"50 K": 36, "100 K": 33, "200 K": 16, "298 K": -11, "600 K": -137, "1000 K": -362}, "vibrational_entropy_J_per_K_mol_atoms": {"50 K": 3.0, "100 K": 9.9, "200 K": 22.2, "298 K": 30.9, "600 K": 47.5, "1000 K": 60.1}, "isochoric_heat_capacity_J_per_K_mol_atoms": {"50 K": 6.2, "100 K": 14.0, "200 K": 20.7, "298 K": 22.8, "600 K": 24.4, "1000 K": 24.7}, "isochoric_specific_heat_at_298_K_J_per_g_K": 0.319, "mean_on_site_force_constant_N_per_m": {"La": 146, "O": 103, "S": 94}, "rms_displacement_along_one_axis_at_298_K_Å": {"La": 0.083, "O": 0.099, "S": 0.095}, "rms_displacement_along_one_axis_at_0_K_Å": {"La": 0.035, "O": 0.063, "S": 0.053}, "rms_displacement_by_axis_at_298_K_Å": {"La": {"a": 0.072, "b": 0.088, "c": 0.087}, "O": {"a": 0.079, "b": 0.103, "c": 0.111}, "S": {"a": 0.089, "b": 0.099, "c": 0.096}}}, "ground_state": {"method": "r²SCAN", "program": "dft", "energy_above_hull_meV_per_atom": 29, "magnetic_order": "none"}, "notes_on_the_results": {"notes": ["The zone's boundary is listed only where a wave doubles the cell. The softest mode there has 82% of its kinetic energy on La and 15% on S, and moves the atoms mostly along c. La moves furthest.", "The spectrum has no gap wider than 6 cm⁻¹.", "The remaining notes are on the crystal's structure and ground state.", "The crystal lies 29 meV per atom above another structure of this formula, one from the Materials Project in space group P2_1/c."]}, "run_times": {"this_property": ["r²SCAN single point, 21 runs (10 atoms, 80 k-points): 26 to 34 s each on 4 vCPUs (Intel Xeon), summing to 11 min.", "r²SCAN single point, 60 runs (20 atoms, 40 k-points): 9 to 36 s each on 16 vCPUs, summing to 15 min.", "r²SCAN DFPT permittivity and Born charges with their ground state (10 atoms, 80 k-points, further k-points of its own for the field's response): 24 s on 16 vCPUs (Intel Xeon).", "phonopy, phonon spectrum and thermal properties from given force constants (10 atoms): 3 s on 4 vCPUs (AMD EPYC).", "phonopy, phonon density of states from given force constants (10 atoms): 2 s on 4 vCPUs (AMD EPYC).", "phonopy, phonon dispersion from given force constants (10 atoms): 1 s on 4 vCPUs (AMD EPYC).", "Together these used 4.8 vCPU-hours."]}}